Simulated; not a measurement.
{"material": "I4/mcm CuAl₂(101) on Fddd TiGe₂(111)", "family": "joints between two conductors", "design": {"substrate": "TiGe2", "film": "CuAl2", "fit": 1}, "method": "One abrupt interface between two stoichiometric slabs in vacuum, at 0 K, with the film strained to the substrate. Indices are on the axes of each space group's standard setting. Each crystal was relaxed beforehand in r²SCAN+rVV10 in VASP. The learned potential PET-MAD ranked its faces and endings, and with D3 chose the arrangement, and but for magnetic metals and some other magnets set the film's thinning and inner displacements and each slab's far face, which DFT holds as they are. r²SCAN+rVV10 in our DFT code (PAW, 480 eV, dipole correction) relaxed up to 6 Å on each side of the interface, and the same atoms of each slab alone, for up to three pairs of endings. The values are those of the pair with the highest work of separation less the cost of its two cuts, which is the potential's less what the bare slabs gain in DFT.", "check_against_measurements": {"summary": "The works were compared with published values for 30 pairs. The 6 pairs of solid elements, whose values rest on estimated surface energies, were 0.27 J/m² off (root mean square), but the 24 of a metal on a carbide, nitride or boride, mostly measured as liquid drops and then raised by 28% (the median by which the solid metals' calculated surface energies exceed their liquids' measured surface tensions), were 1.3 J/m² too high on average, and their differences hardly beat predicting none (1.15 against 1.26 J/m²). The work functions of 41 faces, nearly all of elements, were 0.31 eV off, and 0.11 eV too low on average. Works between other compounds, and the distance, are unchecked. About a fifth of the library was added after this comparison: most of its magnets, ordered alloys and semimetals, every crystal of over 24 atoms, and those with Pr, Nd or a noble gas.", "properties": {"work of separation": {"bar": "missed, with an error in a change of 1.18 J/m², against a bar of 0.45 and 1.44 for predicting no change", "least_change_taken_as_resolved": "1.45 J/m²"}, "contact potential": {"bar": "missed, with an error in a change of 0.41 eV, against a bar of 0.30 and 0.82 for predicting no change", "least_change_taken_as_resolved": "0.45 eV"}}}, "warnings": ["Nothing tests how far the two crystals would react in time, or whether this interface could be grown. Other faces, endings or oxygen contents can give very different values."], "substrate": {"formula": "TiGe2", "space_group": "Fddd", "lattice_lengths_A": [5.016, 8.589, 8.74], "face": "(111)", "cells_in_the_ending": 1, "outer_planes_before_relaxing": "Ge, Ge at 1.0 Å, Ti at 1.3 Å, Ti at 2.3 Å", "on_the_relaxed_bare_face": "each element's outermost atom lies at a depth of 0.0 Å for Ge and 1.1 Å for Ti", "bare_work_function_eV": 4.45}, "film": {"formula": "CuAl2", "space_group": "I4/mcm", "lattice_lengths_A": [5.99, 5.99, 4.791], "face": "(101)", "cells_in_the_ending": 1, "outer_planes_before_relaxing": "Al, Cu at 0.3 Å, Al at 0.7 Å, Al at 1.9 Å", "on_the_relaxed_bare_face": "each element's outermost atom lies at a depth of 0.0 Å for Al and 0.3 Å for Cu", "note": "The lattice lengths are the unstrained crystal's, and the bare levels the strained film's.", "bare_work_function_eV": 4.59}, "fit": "1 cell of CuAl₂(101) on 1 of TiGe₂(111), with [11-1] along [1-10], in 24.3 Å² and 39 atoms; the film is strained by +3.6% and +1.9% in the plane and −2.7% along its normal", "values": {"work_of_separation_J_per_m2": 2.4, "shortest_distance_across_A": 2.51, "contact_potential_eV": 0.14}, "standard_errors": {}, "definitions": {"work_of_separation_J_per_m2": "The energy to part the interface into two relaxed slabs, with the film still strained.", "shortest_distance_across_A": "The shortest distance between an atom of the substrate and one of the film.", "contact_potential_eV": "The film's work function less the substrate's, on the bare faces that join."}, "search": ["the learned potential PET-MAD, with D3's dispersion, relaxed 32 placings, and has a work of separation of 2.43 J/m² for this one", "TiGe₂ ends, before relaxing and in one cell of its face, in Ge, Ge at 1.0 Å, Ti at 1.3 Å, Ti at 2.3 Å", "CuAl₂ ends, before relaxing and in one cell of its face, in Al, Cu at 0.3 Å, Al at 0.7 Å, Al at 1.9 Å"], "other_endings": [], "bonding": "shortest distance across 2.51 Å (Cu–Ge, the film's atom first); contacts within 1.17 times their covalent radii and 0.7 Å of both atoms' shortest: Cu–Ge 8.2 per nm² at 2.51–2.53 Å, Al–Ge 16.5 per nm² at 2.61–2.79 Å, Al–Ti 8.2 per nm² at 2.75–3.03 Å, Cu–Ti 4.1 per nm² at 3.01 Å", "structure": {"cell_A": [[4.973, 0.0, 0.0], [1.265, 4.877, 0.0], [0.0, 0.0, 38.4]], "symbols": "Ge Ge Ti Ti Ge Ge Ge Ge Ti Ti Ge Ge Ge Ge Ti Ti Ge Ge Al Cu Al Al Cu Al Al Cu Al Al Cu Al Al Cu Al Al Cu Al Al Cu Al", "substrate_atoms": 18, "positions_from_the_learned_potential_A": [[1.3, 2.63, 7.48], [2.73, 0.47, 8.12], [3.84, 2.83, 8.54], [1.39, 4.83, 9.43], [1.39, 2.21, 9.93], [3.84, 4.21, 10.73], [3.87, 1.59, 11.08], [1.35, 3.56, 12.09], [1.34, 0.95, 12.38], [3.82, 2.88, 13.35], [3.76, 0.31, 13.71], [1.26, 2.21, 14.62], [2.56, 4.48, 14.95], [3.82, 1.56, 16.08], [4.98, 3.85, 16.19], [1.26, 0.84, 17.22], [2.33, 3.15, 17.48], [3.87, 0.16, 18.57], [3.64, 1.02, 30.92], [1.11, 0.92, 30.72], [1.15, 3.49, 30.32], [3.65, 4.16, 29.23], [2.46, 1.91, 28.88], [4.96, 1.27, 28.48], [1.22, 3.6, 27.42], [3.69, 2.92, 27.04], [2.42, 0.64, 26.71], [4.99, 1.28, 25.6], [4.95, 3.89, 25.24], [2.46, 3.19, 24.88], [2.41, 0.69, 23.83], [6.18, 4.87, 23.41], [4.9, 2.63, 23.06], [2.5, 3.19, 22.0], [1.22, 1.02, 21.62], [3.72, 0.32, 21.3], [5.03, 2.41, 19.67], [2.51, 1.96, 19.7], [2.73, 4.48, 19.67]], "relaxed_positions_A": [[1.3, 2.63, 7.48], [2.73, 0.47, 8.12], [3.84, 2.83, 8.54], [1.39, 4.83, 9.43], [1.39, 2.21, 9.93], [3.84, 4.21, 10.73], [3.87, 1.59, 11.08], [1.35, 3.56, 12.09], [1.34, 0.95, 12.38], [3.81, 2.88, 13.36], [3.77, 0.31, 13.71], [1.28, 2.21, 14.63], [2.55, 4.49, 14.95], [3.8, 1.57, 16.05], [4.98, 3.85, 16.19], [1.25, 0.87, 17.22], [2.37, 3.18, 17.48], [3.83, 0.17, 18.55], [3.74, 1.11, 31.01], [1.21, 1.01, 30.81], [1.24, 3.58, 30.41], [3.75, 4.25, 29.32], [2.56, 2.0, 28.97], [5.06, 1.36, 28.57], [1.32, 3.69, 27.5], [3.79, 3.01, 27.13], [2.52, 0.73, 26.8], [5.08, 1.37, 25.69], [5.05, 3.98, 25.33], [2.55, 3.28, 24.97], [2.48, 0.76, 23.87], [6.24, 4.95, 23.49], [4.96, 2.7, 23.14], [2.57, 3.25, 22.05], [1.26, 1.09, 21.66], [3.75, 0.48, 21.37], [5.05, 2.41, 19.56], [2.53, 1.98, 19.7], [2.6, 4.54, 19.69]], "largest_force_eV_per_A": 0.019}, "run_times": ["structure search with the learned potential PET-MAD and D3 (39 atoms): 111 s on 16 vCPUs (AMD EPYC).", "r²SCAN+rVV10 relaxation of a slab in our DFT code, 3 runs (18 to 39 atoms): 35 to 164 s each on 16 vCPUs (Intel Xeon).", "r²SCAN+rVV10 single point of a slab in our DFT code, 3 runs (18 to 39 atoms): 16 to 99 s each on 16 vCPUs (AMD EPYC, Intel Xeon)."]}